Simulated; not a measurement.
{"formula": "ZnSe", "space_group": "P6_3mc", "property": "thermal expansion", "method": {"name": "the quasi-harmonic approximation to first order (Grüneisen's relation), by finite displacements in r²SCAN", "program": "The DFT code for the forces and stresses, with our own scripts for the phonons and their sums", "known_error": "In our test of r²SCAN on 31 insulators without moments, mostly simple and all bonded in three dimensions, the mean coefficient near 300 K was typically 9% from the measured one, and nine in ten were within 20%, while the seven whose axes were compared, all uniaxial, were typically 1 × 10⁻⁶/K off along an axis and 4 at worst, which a crystal that expands more may exceed."}, "notes": ["The phonons are frozen waves at 14 special wavevectors, in supercells of up to 24 atoms, with the crystal pulled and pushed by up to 0.8%.", "The modes and the stiffness are kept as at 0 K, so above 300 K a real crystal's coefficient usually rises further than these do.", "The full quasi-harmonic approximation, which lets the crystal soften as it swells and here, as a simplification, takes each frequency as a straight line in the strain, tends to overshoot in insulators.", "The listed modes are at the volume of 0 K, and their Grüneisen parameters are for pressure from all sides. A single mode's is less sure than a group's, above all at a low frequency.", "Left out are defects, melting and other changes of phase, and any anharmonicity beyond the modes' shift with strain.", "A mean coefficient is over the directions, and at one temperature unless a range is named. The bulk moduli are Reuss's bound. Those at 0 and 300 K are the static lattice's at those temperatures' volumes, so they have only the softening that comes from swelling. The modes are grouped by frequency, and their Grüneisen parameters are weighted by heat capacity. Those, the thermal pressures and any compliances are at the volume of 0 K with zero-point motion, and the mean coefficient is the thermal pressure over three times the modulus there.", "Wavevectors q are in the reciprocal axes of the conventional cell.", "The remaining notes are on the crystal's structure and ground state.", "The gap in r²SCAN is typically 20 to 30% too narrow, by our tests."], "values": {"mean_linear_expansion_at_300_K_1e-6_per_K": 8.1, "expansion_by_axis_at_300_K_1e-6_per_K": {"a": 8.3, "b": 8.3, "c": 7.5}, "thermal_pressure_by_axis_at_300_K_MPa_per_K": {"a": 1.6, "b": 1.6, "c": 1.5}, "compliances_at_0_K_per_TPa": {"S11 + S12": 7.51, "S13": -2.15, "S33": 9.22}, "mean_linear_expansion_by_temperature_1e-6_per_K": {"100 K": 4.2, "200 K": 7.2, "300 K": 8.1, "400 K": 8.4, "500 K": 8.5, "700 K": 8.6, "1000 K": 8.7, "1300 K": 8.7}, "mean_linear_expansion_from_300_to_1000_K_1e-6_per_K": 8.6, "fully_quasi_harmonic_expansion_at_300_K_1e-6_per_K": 8.4, "mean_gruneisen_parameter_at_300_K": 0.9, "mean_frequency_by_third_of_the_modes_cm-1": {"lowest": 70, "middle": 174, "highest": 215}, "gruneisen_parameter_by_third_of_the_modes": {"lowest": -0.4, "middle": 1.4, "highest": 1.7}, "part_of_mean_expansion_by_third_of_the_modes_1e-6_per_K": {"lowest": -1.1, "middle": 4.2, "highest": 5.0}, "thermal_pressure_at_300_K_MPa_per_K": 1.5, "zero_point_swelling_percent_of_volume": 0.41, "volume_at_300_K_Å3_per_atom": 22.96, "density_at_300_K_g_per_cm3": 5.22, "static_bulk_modulus_GPa": 65, "bulk_modulus_at_0_K_GPa": 64, "bulk_modulus_at_300_K_GPa": 63, "heat_capacity_at_constant_pressure_at_300_K_J_per_K_mol_atoms": 23.8, "specific_heat_at_300_K_J_per_g_K": 0.33, "calculated_wavevectors": [{"at": "q = (0, 0, 1/6)", "percent_of_zone": 1.9, "modes_as_cm-1_and_gruneisen_parameter": [[18, -0.3], [18, -0.3], [41, 1.3], [54, -1.2], [54, -1.2], [164, 0.8], [201, 1.96], [201, 1.96], [204, 1.73], [204, 1.73], [217, 1.57], [246, 1.18]]}, {"at": "A", "percent_of_zone": 0.9, "modes_as_cm-1_and_gruneisen_parameter": [[44, -0.8], [44, -0.8], [44, -0.8], [44, -0.8], [114, 1.2], [114, 1.2], [202, 1.85], [202, 1.85], [202, 1.85], [202, 1.85], [235, 1.26], [235, 1.26]]}, {"at": "q = (1/6, 0, 1/6)", "percent_of_zone": 11.1, "modes_as_cm-1_and_gruneisen_parameter": [[38, -0.4], [41, -0.1], [63, -0.9], [76, 1.0], [81, 0.2], [155, 1.0], [201, 1.99], [202, 1.87], [204, 1.8], [205, 1.74], [218, 1.63], [242, 1.15]]}, {"at": "q = (1/6, 0, 1/2)", "percent_of_zone": 5.6, "modes_as_cm-1_and_gruneisen_parameter": [[55, -0.5], [55, -0.5], [69, 0.1], [69, 0.1], [117, 1.2], [117, 1.2], [202, 1.9], [202, 1.9], [205, 1.91], [205, 1.91], [233, 1.23], [233, 1.23]]}, {"at": "q = (1/3, 0, 1/6)", "percent_of_zone": 11.1, "modes_as_cm-1_and_gruneisen_parameter": [[53, -0.9], [61, -0.4], [70, -1.0], [93, 0.1], [130, 1.0], [167, 1.2], [195, 1.56], [203, 2.02], [205, 1.91], [205, 1.94], [219, 1.84], [231, 1.27]]}, {"at": "q = (1/3, 0, 1/2)", "percent_of_zone": 5.6, "modes_as_cm-1_and_gruneisen_parameter": [[65, -0.8], [65, -0.8], [72, -0.3], [72, -0.3], [151, 1.1], [151, 1.1], [203, 1.99], [203, 1.99], [206, 1.95], [206, 1.95], [223, 1.32], [223, 1.32]]}, {"at": "q = (1/2, 0, 1/6)", "percent_of_zone": 5.6, "modes_as_cm-1_and_gruneisen_parameter": [[57, -1.2], [71, -1.2], [74, -0.2], [87, -0.1], [156, 0.8], [176, 1.37], [196, 1.27], [205, 1.95], [205, 1.9], [206, 2.07], [216, 1.58], [219, 1.9]]}, {"at": "L", "percent_of_zone": 2.8, "modes_as_cm-1_and_gruneisen_parameter": [[68, -1.0], [68, -1.0], [68, -0.8], [68, -0.8], [174, 0.98], [174, 0.98], [205, 2.02], [205, 2.02], [206, 1.82], [206, 1.82], [213, 1.61], [213, 1.61]]}, {"at": "q = (1/6, 1/6, 1/6)", "percent_of_zone": 11.1, "modes_as_cm-1_and_gruneisen_parameter": [[55, -0.4], [62, 0.0], [77, -0.4], [91, 0.0], [112, 1.1], [159, 1.2], [196, 1.58], [202, 2.01], [205, 1.99], [207, 1.83], [219, 1.79], [234, 1.21]]}, {"at": "q = (1/6, 1/6, 1/2)", "percent_of_zone": 5.6, "modes_as_cm-1_and_gruneisen_parameter": [[71, -0.1], [71, -0.1], [73, -0.3], [73, -0.3], [137, 1.1], [137, 1.1], [203, 1.97], [203, 1.97], [207, 1.95], [207, 1.95], [226, 1.27], [226, 1.27]]}, {"at": "q = (1/3, 1/6, 1/6)", "percent_of_zone": 22.2, "modes_as_cm-1_and_gruneisen_parameter": [[70, -0.3], [76, -0.2], [84, -0.4], [89, -0.1], [145, 1.0], [172, 1.23], [188, 1.43], [203, 1.94], [209, 1.86], [211, 1.94], [216, 1.85], [221, 1.62]]}, {"at": "q = (1/3, 1/6, 1/2)", "percent_of_zone": 11.1, "modes_as_cm-1_and_gruneisen_parameter": [[66, -0.8], [66, -0.8], [83, -0.2], [83, -0.2], [166, 1.0], [166, 1.0], [201, 1.88], [201, 1.88], [209, 1.81], [209, 1.81], [215, 1.69], [215, 1.69]]}, {"at": "q = (1/3, 1/3, 1/6)", "percent_of_zone": 3.7, "modes_as_cm-1_and_gruneisen_parameter": [[81, -0.2], [81, -0.2], [90, -0.1], [94, -0.1], [160, 1.2], [160, 1.2], [193, 1.44], [193, 1.44], [211, 1.97], [211, 1.97], [217, 1.88], [220, 1.92]]}, {"at": "H", "percent_of_zone": 1.9, "modes_as_cm-1_and_gruneisen_parameter": [[64, -1.1], [64, -1.1], [94, 0.0], [94, 0.0], [175, 0.95], [175, 0.95], [195, 1.57], [195, 1.57], [205, 2.06], [205, 2.06], [218, 1.9], [218, 1.9]]}]}, "measured": ["Measured on ZnSe (zincblende, F-43m): Grüneisen parameter 0 (low-temperature limit, from thermal expansion).", "Measured on ZnSe (F-43m): Grüneisen parameter 0.75 (high-temperature value, thermal expansion).", "Measured on ZnSe (F-43m): bulk modulus 64.57 GPa.", "Measured on ZnSe (F-43m): bulk modulus 62.4 GPa.", "Measured on ZnSe (zincblende, F-43m): bulk modulus 62 GPa (ultrasonic).", "Measured: density 5.26 g/cm³ (wurtzite, 300 K).", "Measured: density 5.28 g/cm³ (wurtzite).", "Measured on ZnSe (F-43m): heat capacity 49 J/(mol K), or 24.5 J/(K·mol of atoms) (300 K).", "Measured on ZnSe (F-43m): heat capacity 49 J/(mol K) (polycrystal, CVD).", "Measured on ZnSe (sphalerite, F-43m): heat capacity 49 J/(mol K).", "Measured on ZnSe (sphalerite, F-43m): linear thermal expansion coefficient 7.8 10⁻⁶/K.", "Measured on ZnSe (F-43m): linear thermal expansion coefficient 7 10⁻⁶/K (300 K).", "Measured on ZnSe (sphalerite, F-43m): linear thermal expansion coefficient 7.2 10⁻⁶/K.", "Measured on ZnSe (F-43m): linear thermal expansion coefficient 7.6 10⁻⁶/K (300 K).", "Measured on ZnSe (F-43m): linear thermal expansion coefficient 7.8 10⁻⁶/K (300 K, handbook value).", "Measured on ZnSe (F-43m): linear thermal expansion coefficient 7.1 10⁻⁶/K (300 K).", "Measured on ZnSe (F-43m): linear thermal expansion coefficient 7.7 10⁻⁶/K.", "Measured: volume 22.39 Å³/atom (diffraction)."], "structure": {"cell": {"a": 4, "c": 6.57}, "sites": [["Zn", "2b", "1/3", "2/3", 0], ["Se", "2b", "1/3", "2/3", 0.374]], "relaxed_in": "r²SCAN", "starting_structure": "a measured one from the Crystallography Open Database"}, "ground_state": {"method": "r²SCAN", "program": "dft", "energy_above_hull_meV_per_atom": 0, "magnetic_order": "none"}, "notes_on_the_results": {"notes": ["As a check, a set that samples the zone more coarsely (4 special wavevectors, in supercells of up to 16 atoms) gives a mean coefficient of 7.9 × 10⁻⁶/K and a mean Grüneisen parameter of 0.88, both at 300 K. Along an axis the two sets' coefficients differ by up to 0.2 × 10⁻⁶/K. Both sets were chosen by the learned potentials PET-OMAD and PET-MAD, which give 9.2 and 8.5 × 10⁻⁶/K for the mean coefficient at 300 K, on structures that the potentials relaxed and DFT didn't.", "In the coarser set of wavevectors, the Grüneisen parameters of the groups of modes differ by up to 0.06, and their mean frequencies by up to 1%.", "Modes with a negative Grüneisen parameter cancel 14% of what the rest adds to the mean coefficient. In the coarser set that share is 15%.", "In DFT the crystal has no imaginary mode at the wavevectors that were calculated for these numbers, near the volume that zero-point motion gives it. It is stable throughout the zone in the learned potentials PET-OMAD, PET-MAD and PET-OMat, on structures that the potentials relaxed and DFT didn't.", "A separate calculation of its harmonic spectrum, by frozen waves, found no imaginary mode at its own wavevectors."]}, "run_times": {"this_property": ["The learned potential PET-OMAD, relaxation, and quasi-harmonic phonons in supercells (4-atom unit cell): 35 s on 4 vCPUs (AMD EPYC).", "The learned potential PET-MAD, relaxation, and quasi-harmonic phonons in supercells (4-atom unit cell): 86 s on 4 vCPUs (AMD EPYC).", "The learned potential PET-OMat, relaxation, and quasi-harmonic phonons in supercells (4-atom unit cell): 80 s on 4 vCPUs (AMD EPYC).", "r²SCAN single point, 36 runs: from 6 s (4 atoms, 320 k-points) to 36 s (8 atoms, 128 k-points) on 4 vCPUs (Intel Xeon), summing to 14 min.", "r²SCAN single point, 320 runs: from 9 s (16 atoms, 64 k-points) to 2.0 min (24 atoms, 60 k-points) on 16 vCPUs, summing to 3.3 h.", "Together these used 53 vCPU-hours."]}}